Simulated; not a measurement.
{"formula": "Co7Si", "space_group": "Fm-3m", "property": "magnetic moments under pressure", "method": {"name": "r²SCAN, from cells of slightly less and more volume with the shape and atoms relaxed, at 0 K", "program": "dft", "known_error": "In our tests of r²SCAN on three strongly magnetic metals, the net moment's fall with pressure was within 12% of the measured one in two of them, but three times too small in YFe₂, and in 29 crystals whose d ln m/d ln V was 1 or more, another meta-GGA found no magnetic order in half, and typically differed by a factor of two in the rest."}, "notes": ["The remaining notes are on the crystal's structure and ground state.", "r²SCAN puts the magnetic metals Cr, Fe and Co too low in energy beside many of their compounds, so one that has been made can seem unstable, most of all where that element is among its competing phases.", "r²SCAN can give a metal moments that are too large, or that the real one lacks, and can choose the wrong order."], "values": {"log_moment_slope_with_log_volume": 0.65, "hydrostatic_bulk_modulus_GPa": 203}, "structure": {"cell": {"a": 7.021}, "sites": [["Co", "4a", 0, 0, 0], ["Co", "24d", 0, 0.25, 0.25], ["Si", "4b", 0.5, 0.5, 0.5]], "relaxed_in": "r²SCAN", "starting_structure": "a calculated one from the Alexandria database"}, "ground_state": {"method": "r²SCAN", "program": "dft", "energy_above_hull_meV_per_atom": 53, "magnetic_order": "ferromagnetic"}, "notes_on_the_results": {"notes": ["With 2% less and more volume (steps of 0.02 in ln V), and the shape and atoms relaxed, in the same magnetic order, the pressure changes by +4.27 and −3.85 GPa, which is a bulk modulus of 203 GPa.", "The integral of the spin density's size, which is 1.63 μB per atom, changes by −1.26% when squeezed and by +1.35% when stretched, so d ln m/d ln V is 0.65. The net moment changes by −0.140 and +0.152 μB per formula unit."]}, "run_times": {"this_property": ["r²SCAN relaxation in a fixed cell, 3 runs (8 atoms, 1,024 k-points, spin-polarised, 1 step): 8 to 9 s each on 16 vCPUs (AMD EPYC), summing to 25 s."]}}